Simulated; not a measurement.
{"series": "Core levels of the products of the adsorption of H2S and the thiols, RSH, on bare NiSi(010), in the setting Pnma, whose b is the shortest axis", "what_changes": "the group R", "about": "These values are gathered from the members' own records, and the series may have further members that aren't given here. A pair of members is compared in the methods that have both. The methods disagree on it if two put it in opposite orders, each by more than any stated margin, and it's otherwise too close to tell if one is within that margin. Signs are counted likewise. A percentage is null where the mean size is within the margin. Agreement between methods doesn't show that they're right.", "quantities": [{"quantity": "S 2p3/2 binding energy from the Fermi level, in eV", "methods_and_checks": ["Plane-wave PAW DFT in VASP 6.6.1, as the difference of total energies with and without a core hole, corrected on a surface for the hole's periodic images. Each functional takes the same structure, which r²SCAN+rVV10 in our DFT code relaxed, mostly from a learned potential's proposal. Each element's binding energies are tied to one measured line, so the functionals' agreement on their size shows little, and it's their changes between members that test them. The runs have a frozen core, and on our test molecules r²SCAN's 2p shifts of Al, Si, P and S were on average 6 to 7% larger than all-electron PySCF's, by up to 0.6 eV, and some metals' were off by as large a share or more. A small shift whose initial- and final-state parts nearly cancel can be off by a larger one. A member with unlike atoms of an element gives the sort that its note names. Unless the quantity names an element, that atom can be of another element from one member to the next, as the one that binds comes first. Outside metals each face has its own zero, its vacuum level, so a change of binding energy between faces includes that of their potentials, and spectra wouldn't show it as it stands. Members can differ in their site and coverage, and their own records have the known errors."], "members": [{"member": "H2S", "note": "2p3/2 of S in SH, bonded to H, and to Si of the surface; its sort is unchecked against measurements", "r²SCAN": 162.07, "RPBE": 162.09, "PBEsol": 162.1}, {"member": "MeSH", "note": "2p3/2 of S in CH3S, bonded to C, and to 2 Si of the surface; its sort is unchecked against measurements", "r²SCAN": 162.88, "RPBE": 162.86, "PBEsol": 162.9}, {"member": "EtSH", "note": "2p3/2 of S in C2H5S, bonded to C, and to 2 Si of the surface; its sort is unchecked against measurements", "r²SCAN": 162.79, "RPBE": 162.77, "PBEsol": 162.82}, {"member": "BuSH", "note": "2p3/2 of S in C4H9S, bonded to C, and to 2 Si of the surface; its sort is unchecked against measurements", "r²SCAN": 162.76, "RPBE": 162.74, "PBEsol": 162.79}], "agreement": {"margin": 0.1, "all methods": {"on_each_member's_sign": {"agree": 4, "disagree": 0}, "on_each_pair's_order": {"agree": 4, "disagree": 0, "too_close_to_tell": 2}}, "RPBE against r²SCAN": {"on_each_member's_sign": {"agree": 4, "disagree": 0}, "on_each_pair's_order": {"agree": 4, "disagree": 0, "too_close_to_tell": 2}, "mean_difference": -0.01, "mean_absolute_difference_as_percent_of_the_mean_size": 0.0, "mean_absolute_difference_in_changes_between_members_as_percent_of_their_mean_size": 4.9}, "PBEsol against r²SCAN": {"on_each_member's_sign": {"agree": 4, "disagree": 0}, "on_each_pair's_order": {"agree": 4, "disagree": 0, "too_close_to_tell": 2}, "mean_difference": 0.0275, "mean_absolute_difference_as_percent_of_the_mean_size": 0.0, "mean_absolute_difference_in_changes_between_members_as_percent_of_their_mean_size": 1.2}}}, {"quantity": "shift of the named atom's line from the free molecule's, in eV", "methods_and_checks": ["Plane-wave PAW DFT in VASP 6.6.1, as the difference of total energies with and without a core hole, corrected on a surface for the hole's periodic images. Each functional takes the same structure, which r²SCAN+rVV10 in our DFT code relaxed, mostly from a learned potential's proposal. Each element's binding energies are tied to one measured line, so the functionals' agreement on their size shows little, and it's their changes between members that test them. The runs have a frozen core, and on our test molecules r²SCAN's 2p shifts of Al, Si, P and S were on average 6 to 7% larger than all-electron PySCF's, by up to 0.6 eV, and some metals' were off by as large a share or more. A small shift whose initial- and final-state parts nearly cancel can be off by a larger one. A member with unlike atoms of an element gives the sort that its note names. Unless the quantity names an element, that atom can be of another element from one member to the next, as the one that binds comes first. Outside metals each face has its own zero, its vacuum level, so a change of binding energy between faces includes that of their potentials, and spectra wouldn't show it as it stands. Members can differ in their site and coverage, and their own records have the known errors."], "members": [{"member": "H2S", "note": "2p3/2 of S in SH, bonded to H, and to Si of the surface; counted from free H2S's S bonded to 2 H; its sort is unchecked against measurements", "r²SCAN": -3.41, "RPBE": -3.57, "PBEsol": -3.37}, {"member": "MeSH", "note": "2p3/2 of S in CH3S, bonded to C, and to 2 Si of the surface; counted from free MeSH's S bonded to H and C; its sort is unchecked against measurements", "r²SCAN": -1.85, "RPBE": -2.06, "PBEsol": -1.87}, {"member": "EtSH", "note": "2p3/2 of S in C2H5S, bonded to C, and to 2 Si of the surface; counted from free EtSH's S bonded to H and C; its sort is unchecked against measurements", "r²SCAN": -1.66, "RPBE": -1.85, "PBEsol": -1.67}, {"member": "BuSH", "note": "2p3/2 of S in C4H9S, bonded to C, and to 2 Si of the surface; counted from free BuSH's S bonded to H and C; its sort is unchecked against measurements", "r²SCAN": -1.56, "RPBE": -1.74, "PBEsol": -1.56}], "agreement": {"margin": 0.1, "all methods": {"on_each_member's_sign": {"agree": 4, "disagree": 0}, "on_each_pair's_order": {"agree": 5, "disagree": 0, "too_close_to_tell": 1}}, "RPBE against r²SCAN": {"on_each_member's_sign": {"agree": 4, "disagree": 0}, "on_each_pair's_order": {"agree": 5, "disagree": 0, "too_close_to_tell": 1}, "mean_difference": -0.185, "mean_absolute_difference_as_percent_of_the_mean_size": 8.7, "mean_absolute_difference_in_changes_between_members_as_percent_of_their_mean_size": 2.8}, "PBEsol against r²SCAN": {"on_each_member's_sign": {"agree": 4, "disagree": 0}, "on_each_pair's_order": {"agree": 5, "disagree": 0, "too_close_to_tell": 1}, "mean_difference": 0.0025, "mean_absolute_difference_as_percent_of_the_mean_size": 0.8, "mean_absolute_difference_in_changes_between_members_as_percent_of_their_mean_size": 3.3}}}, {"quantity": "shift from the substrate's own line, of a surface atom that the species has changed, in eV", "methods_and_checks": ["Plane-wave PAW DFT in VASP 6.6.1, as the difference of total energies with and without a core hole, corrected on a surface for the hole's periodic images. Each functional takes the same structure, which r²SCAN+rVV10 in our DFT code relaxed, mostly from a learned potential's proposal. Each element's binding energies are tied to one measured line, so the functionals' agreement on their size shows little, and it's their changes between members that test them. The runs have a frozen core, and on our test molecules r²SCAN's 2p shifts of Al, Si, P and S were on average 6 to 7% larger than all-electron PySCF's, by up to 0.6 eV, and some metals' were off by as large a share or more. A small shift whose initial- and final-state parts nearly cancel can be off by a larger one. A member with unlike atoms of an element gives the sort that its note names. Unless the quantity names an element, that atom can be of another element from one member to the next, as the one that binds comes first. Outside metals each face has its own zero, its vacuum level, so a change of binding energy between faces includes that of their potentials, and spectra wouldn't show it as it stands. Members can differ in their site and coverage, and their own records have the known errors."], "members": [{"member": "H2S", "note": "2p3/2 of surface Si bonded to 4 Ni and Si, and to S of the species; its sort is unchecked against measurements", "r²SCAN": -0.02, "RPBE": -0.05, "PBEsol": -0.03}, {"member": "MeSH", "note": "2p3/2 of surface Si bonded to 4 Ni and Si, and to S of the species; its sort is unchecked against measurements", "r²SCAN": -0.01, "RPBE": -0.04, "PBEsol": -0.02}, {"member": "EtSH", "note": "2p3/2 of surface Si bonded to 4 Ni and Si, and to S of the species; its sort is unchecked against measurements", "r²SCAN": 0.0, "RPBE": -0.03, "PBEsol": -0.01}, {"member": "BuSH", "note": "2p3/2 of surface Si bonded to 4 Ni and Si, and to S of the species; its sort is unchecked against measurements", "r²SCAN": 0.0, "RPBE": -0.03, "PBEsol": -0.01}], "agreement": {"margin": 0.1, "all methods": {"on_each_member's_sign": {"agree": 0, "disagree": 0, "too_close_to_tell": 4}, "on_each_pair's_order": {"agree": 0, "disagree": 0, "too_close_to_tell": 6}}, "RPBE against r²SCAN": {"on_each_member's_sign": {"agree": 0, "disagree": 0, "too_close_to_tell": 4}, "on_each_pair's_order": {"agree": 0, "disagree": 0, "too_close_to_tell": 6}, "mean_difference": -0.03, "mean_absolute_difference_as_percent_of_the_mean_size": null, "mean_absolute_difference_in_changes_between_members_as_percent_of_their_mean_size": null}, "PBEsol against r²SCAN": {"on_each_member's_sign": {"agree": 0, "disagree": 0, "too_close_to_tell": 4}, "on_each_pair's_order": {"agree": 0, "disagree": 0, "too_close_to_tell": 6}, "mean_difference": -0.01, "mean_absolute_difference_as_percent_of_the_mean_size": null, "mean_absolute_difference_in_changes_between_members_as_percent_of_their_mean_size": null}}}, {"quantity": "C 1s binding energy from the Fermi level, in eV", "methods_and_checks": ["Plane-wave PAW DFT in VASP 6.6.1, as the difference of total energies with and without a core hole, corrected on a surface for the hole's periodic images. Each functional takes the same structure, which r²SCAN+rVV10 in our DFT code relaxed, mostly from a learned potential's proposal. Each element's binding energies are tied to one measured line, so the functionals' agreement on their size shows little, and it's their changes between members that test them. The runs have a frozen core, and on our test molecules r²SCAN's 2p shifts of Al, Si, P and S were on average 6 to 7% larger than all-electron PySCF's, by up to 0.6 eV, and some metals' were off by as large a share or more. A small shift whose initial- and final-state parts nearly cancel can be off by a larger one. A member with unlike atoms of an element gives the sort that its note names. Unless the quantity names an element, that atom can be of another element from one member to the next, as the one that binds comes first. Outside metals each face has its own zero, its vacuum level, so a change of binding energy between faces includes that of their potentials, and spectra wouldn't show it as it stands. Members can differ in their site and coverage, and their own records have the known errors."], "members": [{"member": "MeSH", "note": "1s of C in CH3S, bonded to 3 H and S; its sort is unchecked against measurements", "r²SCAN": 284.94, "RPBE": 284.88, "PBEsol": 284.87}, {"member": "EtSH", "note": "1s of C in C2H5S, bonded to 2 H, C and S; its sort is unchecked against measurements", "r²SCAN": 285.01, "RPBE": 284.96, "PBEsol": 284.97}, {"member": "BuSH", "note": "1s of C in C4H9S, bonded to 2 H, C and S; its sort is unchecked against measurements", "r²SCAN": 284.89, "RPBE": 284.84, "PBEsol": 284.86}], "agreement": {"margin": 0.1, "all methods": {"on_each_member's_sign": {"agree": 3, "disagree": 0}, "on_each_pair's_order": {"agree": 1, "disagree": 0, "too_close_to_tell": 2}}, "RPBE against r²SCAN": {"on_each_member's_sign": {"agree": 3, "disagree": 0}, "on_each_pair's_order": {"agree": 1, "disagree": 0, "too_close_to_tell": 2}, "mean_difference": -0.0533, "mean_absolute_difference_as_percent_of_the_mean_size": 0.0, "mean_absolute_difference_in_changes_between_members_as_percent_of_their_mean_size": null}, "PBEsol against r²SCAN": {"on_each_member's_sign": {"agree": 3, "disagree": 0}, "on_each_pair's_order": {"agree": 1, "disagree": 0, "too_close_to_tell": 2}, "mean_difference": -0.0467, "mean_absolute_difference_as_percent_of_the_mean_size": 0.0, "mean_absolute_difference_in_changes_between_members_as_percent_of_their_mean_size": null}}}]}